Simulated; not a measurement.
{"formula": "C30H38N6O2", "space_group": "P-1", "property": "effective masses", "method": {"name": "r²SCAN+rVV10 without spin–orbit coupling or phonons, as the bare bands' conductivity masses, averaged over each edge's carriers at 300 K", "program": "The DFT code and BoltzTraP2 26.3.1", "known_error": "We have no test on crystals of molecules, whose masses depend strongly on the functional, and whose real carriers often hop as small polarons."}, "notes": ["A carrier's mass is the harmonic mean over directions.", "The distance to the next band is the least at one k-point, among the states within 0.1 eV of the edge.", "Coordinates of k are in the reciprocal axes of the conventional cell."], "caution": "The crystal's structure or ground state is in some doubt; see the notes after the results.", "values": {"electron_mass_mₑ": 2.2, "electron_masses_by_direction_mₑ": {"at 2° from a": 0.82, "along [01−1]": 9.3, "at 21° from [011]": 30}, "electron_density_of_states_mass_mₑ": 3.7, "effective_density_of_conduction_states_at_300_K_per_cm3": 1.8e+20, "conduction_bottom_at": "zone-boundary point k = (0.5, 0, −0.5)", "distance_to_the_next_conduction_band_eV": 1.32, "hole_mass_mₑ": 2.6, "hole_masses_by_direction_mₑ": {"at 17° from the normal to the bc plane": 0.97, "at 22° from the normal to the ac plane": 11, "at 17° from c": 24}, "hole_density_of_states_mass_mₑ": 5.7, "effective_density_of_valence_states_at_300_K_per_cm3": 3.4e+20, "valence_top_at": "Γ", "distance_to_the_next_valence_band_eV": 0.55}, "structure": {"cell": {"a": 8.535, "b": 8.967, "c": 10.506, "alpha": 116.28, "beta": 98.19, "gamma": 103.08}, "sites": [["C", "2i", -0.0052, 0.3399, 0.1523], ["C", "2i", 0.0222, 0.1888, 0.6603], ["C", "2i", 0.038, 0.1409, 0.7709], ["C", "2i", 0.0959, 0.2872, 0.2471], ["C", "2i", 0.1359, 0.8505, 0.4337], ["C", "2i", 0.1724, 0.2731, 0.6414], ["C", "2i", 0.1906, 0.1717, 0.8572], ["C", "2i", 0.2157, 0.4459, 0.3893], ["C", "2i", 0.2893, 0.3981, 0.5003], ["C", "2i", 0.3278, 0.3047, 0.7269], ["C", "2i", 0.3407, 0.256, 0.8381], ["C", "2i", 0.3532, 0.6357, 0.097], ["C", "2i", 0.4254, 0.9585, 0.5073], ["C", "2i", 0.4359, 0.9082, 0.6191], ["C", "2i", 0.4999, 0.7708, 0.9667], ["H", "2i", 0.0098, 0.2046, 0.2757], ["H", "2i", 0.0762, 0.9249, 0.2154], ["H", "2i", 0.0915, 0.7754, 0.9482], ["H", "2i", 0.0787, 0.5844, 0.7856], ["H", "2i", 0.0745, 0.4216, 0.1188], ["H", "2i", 0.149, 0.5371, 0.4421], ["H", "2i", 0.1356, 0.8188, 0.5228], ["H", "2i", 0.1667, 0.2067, 0.1849], ["H", "2i", 0.1962, 0.1304, 0.9395], ["H", "2i", 0.2519, 0.5826, -0.0025], ["H", "2i", 0.3184, 0.5187, 0.3657], ["H", "2i", 0.3551, 0.3031, 0.4541], ["H", "2i", 0.3745, 0.5161, 0.6001], ["H", "2i", 0.3581, 0.5267, 0.1163], ["H", "2i", 0.3246, 0.7344, 0.1904], ["H", "2i", 0.3698, 0.7347, 0.909], ["H", "2i", 0.4393, 0.3642, 0.7067], ["H", "2i", 0.444, 0.0863, 0.9791], ["H", "2i", 0.436, 0.2889, 0.1161], ["O", "2i", 0.1494, 0.3191, 0.5362], ["N", "2i", 0.2759, 0.9235, 0.4163], ["N", "2i", 0.4318, 0.8597, 0.7045], ["N", "2i", 0.4913, 0.2908, 0.9268]], "relaxed_in": "r²SCAN+rVV10", "starting_structure": "a measured one from the Crystallography Open Database"}, "ground_state": {"method": "r²SCAN+rVV10", "program": "dft", "energy_above_hull_meV_per_atom": 191, "magnetic_order": "none"}, "notes_on_the_results": {"notes": ["The remaining notes are on the crystal's structure and ground state.", "Its volume ends 8% smaller than in the measured structure from which it began. The calculation leaves out thermal and zero-point expansion.", "In our tests on crystals of molecules, so narrow a gap in r²SCAN+rVV10 was typically 25 to 40% narrower than HSE06's, which may itself be too narrow."]}, "run_times": {"this_property": ["r²SCAN+rVV10 single point with band energies, 6 runs (76 atoms, 18 k-points): from 8 s (bands at 1 k-point) to 72 s (bands at 291 k-points) on 16 vCPUs, summing to 3.9 min.", "BoltzTraP2, band interpolation and Boltzmann transport (76 atoms, 2 bands, 567 irreducible k-points): 4 s on 4 vCPUs (Intel Xeon).", "Together these used 62 vCPU-minutes."]}}